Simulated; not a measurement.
{"formula": "SnTe2", "space_group": "P-3m1", "property": "electric field gradients and quadrupole couplings", "method": {"name": "r²SCAN+rVV10", "program": "dft", "known_error": "In our tests on 74 crystals, 83 quadrupole couplings of various elements lay typically 10% from the measured ones, and within 25% four times in five, though small ones can be far off."}, "notes": ["The gradients are for atoms at rest. Vzz is the tensor's principal value of largest size.", "Spin–orbit coupling is left out, which can move the gradients at and beside Sn and Te. In our tests it moved some heavy elements' by next to nothing, and Bi's in Bi₂Se₃ by over half."], "caution": "Some of these results are doubtful; see the notes after them.", "structure": {"cell": {"a": 4.14, "c": 6.513}, "sites": [["Sn", "1a", 0, 0, 0], ["Te", "2d", "1/3", "2/3", 0.2678]], "relaxed_in": "r²SCAN+rVV10", "starting_structure": "a calculated one from the Alexandria database"}, "values": {"sites": {"Sn": {"Vzz_1e21_V_per_m2": 0.9, "asymmetry": 0.0, "Vzz_axis": "along c"}, "Te": {"Vzz_1e21_V_per_m2": -3.0, "asymmetry": 0.0}}}, "ground_state": {"method": "r²SCAN+rVV10", "program": "dft", "energy_above_hull_meV_per_atom": 50, "magnetic_order": "none"}, "notes_on_the_results": {"notes": ["By Löwdin's projections, Sn's p orbital along the axis of Vzz holds 0.76 electrons, and the two across it 0.77 each on average. These counts move charge from anions to cations, so they compare only between sites with like neighbours, and to about 0.03 electron. In our tests an imbalance of under 0.2 electron followed the gradient poorly.", "At Te, a coarser mesh of k-points may change the gradient by up to a quarter, or by 0.04 × 10²¹ V/m² where it is small.", "The remaining notes are on the crystal's structure and ground state.", "The crystal's relaxation moved far from the starting structure.", "Another structure of this formula, one built by analogy with a form of SnS₂, in space group P6_3mc, lies 8 meV per atom below the crystal."]}, "run_times": {"this_property": ["r²SCAN+rVV10 single point with electric field gradients, 2 runs (3 atoms): 7 s (5,200 k-points) and 12 s (12,348 k-points) on 16 vCPUs (AMD EPYC).", "r²SCAN+rVV10 single point (3 atoms, 2,916 k-points): 18 s on 4 vCPUs (AMD EPYC).", "Together these used 6.3 vCPU-minutes."]}}